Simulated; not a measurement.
{"formula": "CaIrPtGa2", "space_group": "P4/nmm", "property": "Mössbauer parameters", "of": {"nucleus": "193Ir"}, "method": {"name": "r²SCAN", "program": "dft", "known_error": "These runs use's own PAW data, which differ from the ground state's."}, "notes": ["Spin–orbit coupling is left out, which can move the gradients at and beside Ir and Pt. In our tests it moved some heavy elements' by next to nothing, and Bi's in Bi₂Se₃ by over half."], "structure": {"origin_choice": 2, "cell": {"a": 4.148, "c": 10.618}, "sites": [["Ca", "2c", 0.25, 0.25, 0.2555], ["Ir", "2c", 0.25, 0.25, 0.6339], ["Pt", "2a", 0.75, 0.25, 0], ["Ga", "2b", 0.75, 0.25, 0.5], ["Ga", "2c", 0.25, 0.25, 0.8643]], "relaxed_in": "r²SCAN", "starting_structure": "a calculated one from the Open Quantum Materials Database"}, "values": {"sites": {"Ir": {"isomer_shift_mm_per_s": 1.15, "quadrupole_splitting_mm_per_s": -2.28, "Vzz_1e21_V_per_m2": -14.8, "asymmetry": 0, "Vzz_axis": "along c (towards a neighbouring Ga)"}}}, "ground_state": {"method": "r²SCAN", "program": "dft", "energy_above_hull_meV_per_atom": 28, "magnetic_order": "none"}, "notes_on_the_results": {"notes": ["The parameters are for atoms at rest. Velocities are for the γ ray of 73 keV. The splitting has the sign of eQVzz, for the ground level's tabulated quadrupole moment Q of +751 mb (Stone, IAEA, INDC(NDS)-0833, 2021).", "By Löwdin's projections in the DFT code, Ir's d orbitals hold 8.24 electrons, and dxy + dx²−y² − (dxz + dyz)/2 − dz² is +0.11, with z along the axis of Vzz. These counts move charge from anions to cations, so they compare only between sites with like neighbours, and to about 0.03 electron. A positive imbalance makes Vzz more positive, but uneven p orbitals, which aren't counted, often outweigh it.", "The isomer shift is against Ir metal, from the density at the nucleus by a straight line that is fitted to the measured shifts of 7 sites. So few sites make the known error itself unsure, and five of them are complex ions, which we calculated in salts of our own choice.", "The remaining notes are on the crystal's structure and ground state.", "The crystal lies 28 meV per atom above another structure of this formula, one from OQMD in space group P4/nmm too but with its atoms arranged differently."]}, "run_times": {"this_property": ["r²SCAN single point with electric field gradients (10 atoms, 2,250 k-points): 3.5 min on 4 vCPUs (Intel Xeon).", "r²SCAN single point with electric field gradients on a coarser k-mesh as a check (10 atoms, 968 k-points): 69 s on 4 vCPUs (Intel Xeon).", "r²SCAN single point (10 atoms, 486 k-points): 39 s on 4 vCPUs (Intel Xeon).", "Together these used 21 vCPU-minutes."]}}